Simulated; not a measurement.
{"formula": "Sc7Cl10", "space_group": "C2/m", "property": "electric field gradients and quadrupole couplings", "method": {"name": "r²SCAN", "program": "dft", "known_error": "In our tests on 74 crystals, none a known magnet or with a U, 83 quadrupole couplings lay typically 10% from the measured ones, but small ones can be far off, and in four salts with nearly degenerate d orbitals Fe's Mössbauer splittings were mostly 1.6 to 3 times too large."}, "notes": ["The gradients are for atoms at rest. Vzz is the tensor's principal value of largest size. A coupling is the size of eQVzz/h, for the isotope's tabulated quadrupole moment Q (Stone, IAEA, INDC(NDS)-0833, 2021). A site's number counts its element's sites in the structure's order.", "The remaining notes are on the crystal's structure and ground state.", "r²SCAN can choose the wrong magnetic order, or give one to a crystal that really has none."], "caution": "Some of these results are doubtful; see the notes after them.", "values": {"sites": {"Sc1": {"Vzz_1e21_V_per_m2": 5.0, "asymmetry": 0.12, "isotope": "45Sc", "quadrupole_coupling_size_MHz": 26.6, "highest_NQR_line_MHz": 5.69}, "Sc2": {"Vzz_1e21_V_per_m2": 2.21, "asymmetry": 1.0, "isotope": "45Sc", "quadrupole_coupling_size_MHz": 11.8, "highest_NQR_line_MHz": 2.25}, "Sc3": {"Vzz_1e21_V_per_m2": 1.88, "asymmetry": 0.75, "isotope": "45Sc", "quadrupole_coupling_size_MHz": 9.98, "highest_NQR_line_MHz": 2.01}, "Sc4": {"Vzz_1e21_V_per_m2": -1.09, "asymmetry": 0.3, "isotope": "45Sc", "quadrupole_coupling_size_MHz": 5.81, "highest_NQR_line_MHz": 1.23}, "Cl1": {"Vzz_1e21_V_per_m2": -1.26, "asymmetry": 0.6, "isotope": "35Cl", "quadrupole_coupling_size_MHz": 2.48, "highest_NQR_line_MHz": 1.31}, "Cl2": {"Vzz_1e21_V_per_m2": 6.09, "asymmetry": 0.9, "Vzz_axis": "towards a neighbouring Sc", "isotope": "35Cl", "quadrupole_coupling_size_MHz": 12.0, "highest_NQR_line_MHz": 6.78}, "Cl3": {"Vzz_1e21_V_per_m2": 1.69, "asymmetry": 0.71, "isotope": "35Cl", "quadrupole_coupling_size_MHz": 3.35, "highest_NQR_line_MHz": 1.81}, "Cl4": {"Vzz_1e21_V_per_m2": 1.62, "asymmetry": 0.33, "isotope": "35Cl", "quadrupole_coupling_size_MHz": 3.2, "highest_NQR_line_MHz": 1.63}, "Cl5": {"Vzz_1e21_V_per_m2": -4.85, "asymmetry": 0.14, "Vzz_axis": "at 87° to its shortest bond (to Sc)", "isotope": "35Cl", "quadrupole_coupling_size_MHz": 9.58, "highest_NQR_line_MHz": 4.8}}}, "structure": {"cell": {"a": 18.981, "b": 3.55, "c": 12.334, "beta": 91.31}, "sites": [["Sc", "2a", 0, 0, 0], ["Sc", "4i", 0.1849, 0, 0.531], ["Sc", "4i", 0.3092, 0, 0.7048], ["Sc", "4i", 0.3316, 0, 0.2471], ["Cl", "4i", 0.1028, 0, 0.3571], ["Cl", "4i", 0.1086, 0, 0.8759], ["Cl", "4i", 0.2172, 0, 0.1449], ["Cl", "4i", 0.4121, 0, 0.4043], ["Cl", "4i", 0.4431, 0, 0.883]], "relaxed_in": "r²SCAN", "starting_structure": "a measured one from the Crystallography Open Database"}, "ground_state": {"method": "r²SCAN", "program": "dft", "energy_above_hull_meV_per_atom": 16, "magnetic_order": "ferrimagnetic", "kind_of_order_is_decided_in_this_method": false}, "notes_on_the_results": {"notes": ["By Löwdin's projections, Cl2's p orbital along the axis of Vzz holds 1.78 electrons, and the two across it 1.87 each on average; Cl3's p orbital along the axis of Vzz holds 1.80 electrons, and the two across it 1.82 each on average; Cl5's p orbital along the axis of Vzz holds 1.90 electrons, and the two across it 1.81 each on average. These counts move charge from anions to cations, so they compare only between sites with like neighbours, and to about 0.03 electron. In our tests an imbalance of under 0.2 electron followed the gradient poorly.", "The gradients are those of the magnetic state, whose order, uneven filling of the orbitals or slight distortion can give a site a gradient or an asymmetry that the structure's symmetry forbids. Where it makes a site's atoms differ, the largest is given. Vzz runs from −1.26 to −1.01 at Cl1, from ±1.57 to 1.69 at Cl3, from +1.32 to +1.62 at Cl4, from −1.34 to +2.21 at Sc2, from −1.23 to +1.88 at Sc3 and from −1.09 to −0.97 at Sc4. An NQR line leaves out the hyperfine field of that order, which would split it.", "Where the asymmetry is near 1, Vzz's sign and axis say little.", "The remaining notes are on the crystal's structure and ground state.", "The magnetic order is undecided, since most of the net moment is that of Sc spins, alone or in chains or layers, on which the other spins' couplings largely cancel, and no order was obtained that differs only in that these alternate.", "The pattern of the opposed spins is in doubt, since the order that was lowest in rougher runs seems to lack a change of structure by which the ground state gained.", "In its magnetic order, a distortion shifts atoms by up to 0.08 Å, which is averaged out in the structure that is given.", "In r²SCAN, a gap as narrow as this crystal's is often half the real one, or less."]}, "run_times": {"this_property": ["r²SCAN single point with electric field gradients (68 atoms, 36 k-points, spin-polarised): 12 min on 16 vCPUs (AMD EPYC).", "r²SCAN single point (68 atoms, 36 k-points, spin-polarised): 13 min on 16 vCPUs (AMD EPYC).", "Together these used 6.5 vCPU-hours."]}}